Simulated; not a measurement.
{"formula": "Ge3Ir2S3", "space_group": "R-3", "property": "Mössbauer parameters", "of": {"nucleus": "193Ir"}, "method": {"name": "r²SCAN", "program": "dft", "known_error": "These runs use's own PAW data, which differ from the ground state's."}, "notes": ["Spin–orbit coupling is left out, which can move the gradients at and beside Ir. In our tests it moved some heavy elements' by next to nothing, and Bi's in Bi₂Se₃ by over half.", "The remaining notes are on the crystal's structure and ground state.", "The gap in r²SCAN is typically 20 to 30% too narrow, by our tests."], "structure": {"cell": {"a": 11.768, "c": 14.482}, "sites": [["Ge", "18f", 0.0168, 0.1781, 0.3399], ["Ge", "18f", 0.0588, 0.6, 0.6027], ["Ir", "6c", 0, 0, 0.2482], ["Ir", "18f", 0.0004, 0.4987, 0.7528], ["S", "18f", 0.0251, 0.1881, 0.8348], ["S", "18f", 0.0508, 0.596, 0.0958]], "relaxed_in": "r²SCAN", "starting_structure": "a calculated one from the Open Quantum Materials Database"}, "values": {"sites": {"Ir1": {"isomer_shift_mm_per_s": -0.21, "quadrupole_splitting_mm_per_s": -0.48, "Vzz_1e21_V_per_m2": -3.13, "asymmetry": 0, "Vzz_axis": "along c"}, "Ir2": {"isomer_shift_mm_per_s": -0.2, "quadrupole_splitting_mm_per_s": -0.37, "Vzz_1e21_V_per_m2": -2.36, "asymmetry": 0.34, "Vzz_axis": "towards a neighbouring Ge"}}, "mean_isomer_shift_mm_per_s": -0.2}, "ground_state": {"method": "r²SCAN", "program": "dft", "energy_above_hull_meV_per_atom": 0, "magnetic_order": "none"}, "notes_on_the_results": {"notes": ["The parameters are for atoms at rest. Velocities are for the γ ray of 73 keV. The splitting has the sign of eQVzz, for the ground level's tabulated quadrupole moment Q of +751 mb (Stone, IAEA, INDC(NDS)-0833, 2021). A site's number counts its element's sites in the structure's order.", "By Löwdin's projections in the DFT code, Ir1's d orbitals hold 8.00 electrons, and dxy + dx²−y² − (dxz + dyz)/2 − dz² is −0.08, with z along the axis of Vzz; Ir2's d orbitals hold 8.00 electrons, and dxy + dx²−y² − (dxz + dyz)/2 − dz² is 0.00, with z along the axis of Vzz. These counts move charge from anions to cations, so they compare only between sites with like neighbours, and to about 0.03 electron. A positive imbalance makes Vzz more positive, but uneven p orbitals, which aren't counted, often outweigh it.", "The isomer shift is against Ir metal, from the density at the nucleus by a straight line that is fitted to the measured shifts of 7 sites. So few sites make the known error itself unsure, and five of them are complex ions, which we calculated in salts of our own choice."]}, "run_times": {"this_property": ["r²SCAN single point with electric field gradients (32 atoms, 81 k-points): 93 s on 4 vCPUs (Intel Xeon).", "r²SCAN single point (32 atoms, 81 k-points): 24 s on 16 vCPUs (AMD EPYC).", "Together these used 13 vCPU-minutes."]}}